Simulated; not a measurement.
{"material": "amorphous B₅₁Si₄₉ oxynitride with 30% N", "nominal_atomic_percent": {"B": 20.26, "N": 18.08, "O": 42.19, "Si": 19.46}, "how_its_cells_were_made": "The learned potential PET-MAD-S 1.6 cooled 6 melts of about 99 atoms (starting temperature 3700 to 4400 K) at 100 to 120 K/ps, with its pressure corrected to DFT's, to 45% of their starting temperature, and then to 300 K in a few ps. VASP, in r²SCAN+rVV10 without spin, then relaxed each glass's atoms and volume at 0 K. Springs kept the hot anions from pairing. So fast a quench leaves more disorder than a real glass has, and the composition may really crystallise or unmix.", "caution": "Some of these results are doubtful; see the notes after them.", "cell": "Number 3 of 6. One cell's values scatter about the glass's.", "atoms_in_the_cell": {"B": 20, "N": 18, "O": 41, "Si": 19}, "structure": {"method": "A learned potential's quench, last relaxed in r²SCAN+rVV10 by our DFT code.", "cubic_cell_side_angstrom": 11.057, "positions_angstrom": {"B": [[3.42, 1.71, 3.02], [2.4, 7.36, 10.12], [8.43, 0.18, 4.72], [3.87, 8.18, 3.75], [5.26, 1.36, 7.39], [3.72, 0.65, 1.0], [5.41, 3.33, 2.99], [1.61, 1.29, 6.41], [2.6, 7.74, 5.83], [6.28, 7.72, 0.5], [8.36, 1.22, 7.0], [8.45, 6.8, 3.72], [7.56, 9.17, 3.82], [10.95, 2.41, 8.05], [2.49, 0.76, 10.02], [9.02, 3.58, 7.5], [10.22, 1.52, 1.87], [1.81, 5.86, 9.17], [6.84, 10.75, 8.3], [6.08, 8.01, 3.76]], "N": [[0.64, 1.41, 7.51], [1.23, 6.49, 10.34], [2.95, 1.68, 1.67], [8.69, 9.94, 4.12], [1.85, 2.05, 10.32], [2.98, 8.64, 4.74], [0.33, 9.62, 3.99], [6.62, 7.09, 10.29], [4.25, 2.73, 3.68], [6.23, 9.42, 3.31], [1.42, 7.0, 1.96], [1.73, 10.89, 6.25], [1.78, 4.2, 0.57], [7.46, 7.74, 4.13], [1.32, 8.21, 6.28], [9.84, 7.26, 3.75], [2.81, 6.86, 8.81], [10.07, 3.27, 8.41]], "O": [[8.05, 5.62, 3.12], [4.01, 3.78, 9.97], [3.05, 0.79, 3.99], [4.63, 11.04, 1.75], [8.97, 2.04, 2.0], [5.6, 0.14, 7.9], [1.65, 9.77, 1.6], [2.09, 10.92, 9.08], [6.53, 4.43, 9.37], [2.99, 8.17, 11.02], [6.36, 2.54, 2.41], [7.67, 1.1, 4.08], [2.4, 2.29, 5.95], [3.74, 8.43, 2.41], [4.62, 5.07, 7.75], [0.06, 9.56, 8.19], [7.18, 0.17, 1.58], [9.81, 8.63, 6.14], [0.22, 2.36, 1.71], [10.48, 5.8, 1.36], [7.91, 0.54, 8.11], [1.79, 4.53, 8.83], [3.55, 0.32, 10.75], [6.97, 9.51, 8.85], [8.83, 5.66, 9.7], [4.87, 1.39, 6.07], [8.29, 2.58, 6.89], [6.04, 9.06, 0.58], [6.25, 6.97, 1.67], [3.38, 6.72, 6.26], [8.87, 0.43, 5.99], [10.37, 8.65, 1.66], [7.84, 7.24, 7.89], [5.27, 2.49, 8.13], [5.26, 7.67, 7.96], [10.47, 6.88, 7.96], [10.45, 0.18, 1.9], [8.75, 4.89, 7.17], [5.56, 4.68, 2.81], [4.94, 7.4, 4.12], [7.33, 4.85, 0.72]], "Si": [[7.33, 5.49, 10.3], [1.04, 10.8, 7.86], [2.39, 3.66, 10.07], [7.54, 1.45, 2.49], [9.02, 6.15, 8.16], [10.97, 8.23, 7.2], [5.12, 3.94, 8.79], [3.73, 1.86, 5.07], [1.6, 9.57, 5.15], [6.65, 7.93, 8.75], [2.42, 8.33, 1.5], [10.74, 7.16, 2.27], [9.94, 8.82, 4.55], [0.99, 5.73, 0.79], [4.08, 6.6, 7.71], [5.98, 10.14, 1.79], [0.17, 9.89, 2.28], [6.8, 5.49, 2.11], [1.63, 2.52, 0.96]]}}, "density": {"method": "The volume that VASP's r²SCAN+rVV10 gave after the learned potential's quench.", "known_error": "It was 4% from the measured density (root mean square) in 45 oxide glasses and dense films.", "g_per_cm3": 2.04}, "thermal_conductivity": {"method": "Calculated by the harmonic theory of Allen and Feldman, in r²SCAN+rVV10 without spin, by our plane-wave PAW DFT code. That relaxed the cell's atoms again at its volume, to 0.003 eV/Å, and found its force constants by perturbation theory, at 500 eV and Γ. They were interpolated to 4×4×4 wavevectors, with the long-ranged forces of the Born charges. A mode's diffusivity sums its couplings to the others by the heat flux, and we gave that sum's delta function a Gaussian's standard deviation of 2 meV, which is four spacings of the lower half of the modes. The modes have Bose–Einstein statistics, and the structure is frozen at every temperature. Anharmonicity, the long free paths of sound waves, any electrons' heat and a film's interfaces are left out.", "known_error": "It usually reads low, and it failed its check on films. For about 55 bulk oxide glasses at room temperature, it gave a median 0.8 of the measured value, and 0.65 to 1.1 for eight in ten. About a quarter of those were measured as diffusivities, which we multiplied by our own heat capacities. For 19 oxide and nitride films the median was 0.8 too, but that range was 0.5 to 1.6, and it predicted the changes between one laboratory's films no better than assuming none. In–Zn and In–Ga–Zn oxides read 0.45 to 0.75, and no oxide of Hf or Zr could be checked. Other temperatures are nearly unchecked, and the cold values can be much lower still, as Si₃N₄'s was at 100 K.", "at_300_k_w_per_m_k": 0.704, "along_x_y_and_z_at_300_k_w_per_m_k": [0.714, 0.75, 0.649], "by_temperature_w_per_m_k": {"100 K": 0.327, "150 K": 0.459, "200 K": 0.56, "250 K": 0.64, "300 K": 0.704, "400 K": 0.799, "500 K": 0.864, "600 K": 0.91}}, "dielectric_response": {"method": "Perturbation theory in r²SCAN+rVV10 by our DFT code, on a shifted 2×2×2 mesh, with the ions' part from the harmonic modes at Γ. One soft mode can dominate that part in a cell.", "known_error": "These weren't themselves checked against measurements. In 356 oxide cells both constants were a median 2% above those of a method in VASP, whose static constant erred by about 25% against measured oxides. That one was 1.6 to 1.8 times too high for five of nine films with much La or Zr, and only 0.4 to 0.6 of the four highest measured constants, those of Nb₂O₅, SrTa₂O₆, LaLuO₃ and a bismuth borate.", "electronic_dielectric_constant": 2.39, "static_dielectric_constant": 3.9, "mean_born_charges_e": {"B": 2.08, "N": -1.89, "O": -1.63, "Si": 3.13}}, "notes_on_the_results": {"caution": ["In this cell, as last relaxed in r²SCAN+rVV10 by our DFT code, boron has only two neighbours within 2 Å at 1 of 20 sites. The learned potential's fast quench often leaves such atoms, which a real glass needn't have. In r²SCAN+rVV10, cells with them typically have a harmonic mode at 1,800 to 2,100 cm⁻¹, which cells without them lack."]}, "run_times": ["r²SCAN+rVV10 relaxation, perturbation theory with a field and Allen–Feldman sums in our DFT code (98 atoms): 355 s on 16 vCPUs (AMD EPYC)."]}